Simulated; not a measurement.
{"series": "surface segregation, as the face changes (dopant: S; crystal: Si; cover: Cl)", "what_changes": "the face", "about": "These values are gathered from the members' own records, and the series may have further members that aren't given here. A pair of members is compared in the methods that have both. The methods disagree on it if two put it in opposite orders, each by more than any stated margin, and it's otherwise too close to tell if one is within that margin. Signs are counted likewise. A percentage is null where the mean size is within the margin. Agreement between methods doesn't show that they're right.", "quantities": [{"quantity": "the segregation energy from a deep layer to the lowest site in the second outermost layer of the atoms that it replaces, with any cover left in place, in eV", "methods_and_checks": ["Plane-wave PAW DFT on slabs in the DFT code, with no zero-point terms. The structures were relaxed with r²SCAN+rVV10, and any other method is a single point on those. This sort of step missed our check against measurements. Against 6 measured segregation enthalpies on Si(001) and Ge(001), r²SCAN+rVV10 was off by 0.29 eV on average (53% of their mean size), and too low in 4. On the same structures the error was 0.30 eV (53%) in HSE06-D3(BJ), 0.26 eV (47%) in rev-vdW-DF2, 0.28 eV (51%) in RPBE. Of 9 differences over 0.3 eV between those cases, r²SCAN+rVV10 had the right sign in 8, and was off by 0.39 eV (72%) on average. The references are all one laboratory's, from growth that may not have reached equilibrium, and no compound was checked. RPBE has no dispersion term, so can put a state that dispersion binds, as it does a large adsorbed molecule, far too high. The methods' agreement is therefore also counted without it. "], "members": [{"member": "(001)-2×1", "note": "Its own record lists a doubt. The program warned of one of its states in HSE06-D3(BJ).", "r²SCAN+rVV10": -0.31, "HSE06-D3(BJ)": -0.47, "rev-vdW-DF2": -0.19, "RPBE": -0.18}, {"member": "(110)", "note": "Its own record lists a doubt.", "r²SCAN+rVV10": -0.12, "HSE06-D3(BJ)": -0.15, "rev-vdW-DF2": -0.23, "RPBE": -0.31}], "agreement": {"margin": 0.03, "all methods but RPBE": {"on_each_member's_sign": {"agree": 2, "disagree": 0}, "on_each_pair's_order": {"agree": 0, "disagree": 1}}, "all methods": {"on_each_member's_sign": {"agree": 2, "disagree": 0}, "on_each_pair's_order": {"agree": 0, "disagree": 1}}, "HSE06-D3(BJ) against r²SCAN+rVV10": {"on_each_member's_sign": {"agree": 2, "disagree": 0}, "on_each_pair's_order": {"agree": 1, "disagree": 0}, "mean_difference": -0.095, "mean_absolute_difference_as_percent_of_the_mean_size": 44.2, "mean_absolute_difference_in_changes_between_members_as_percent_of_their_mean_size": 68.4}, "rev-vdW-DF2 against r²SCAN+rVV10": {"on_each_member's_sign": {"agree": 2, "disagree": 0}, "on_each_pair's_order": {"agree": 0, "disagree": 1}, "mean_difference": 0.005, "mean_absolute_difference_as_percent_of_the_mean_size": 53.5, "mean_absolute_difference_in_changes_between_members_as_percent_of_their_mean_size": 121.1}, "RPBE against r²SCAN+rVV10": {"on_each_member's_sign": {"agree": 2, "disagree": 0}, "on_each_pair's_order": {"agree": 0, "disagree": 1}, "mean_difference": -0.03, "mean_absolute_difference_as_percent_of_the_mean_size": 74.4, "mean_absolute_difference_in_changes_between_members_as_percent_of_their_mean_size": 168.4}}}, {"quantity": "the segregation energy from a deep layer to a bare top site, whose covering atom goes to the gas as half a molecule, in eV", "methods_and_checks": ["Plane-wave PAW DFT on slabs in the DFT code, with no zero-point terms. The structures were relaxed with r²SCAN+rVV10, and any other method is a single point on those. This sort of step missed our check against measurements. Against 6 measured segregation enthalpies on Si(001) and Ge(001), r²SCAN+rVV10 was off by 0.29 eV on average (53% of their mean size), and too low in 4. On the same structures the error was 0.30 eV (53%) in HSE06-D3(BJ), 0.26 eV (47%) in rev-vdW-DF2, 0.28 eV (51%) in RPBE. Of 9 differences over 0.3 eV between those cases, r²SCAN+rVV10 had the right sign in 8, and was off by 0.39 eV (72%) on average. The references are all one laboratory's, from growth that may not have reached equilibrium, and no compound was checked. RPBE has no dispersion term, so can put a state that dispersion binds, as it does a large adsorbed molecule, far too high. The methods' agreement is therefore also counted without it. "], "members": [{"member": "(001)-2×1", "note": "Its own record lists a doubt. The program warned of one of its states in HSE06-D3(BJ).", "r²SCAN+rVV10": 0.39, "HSE06-D3(BJ)": 0.23, "rev-vdW-DF2": 0.45, "RPBE": 0.06}, {"member": "(110)", "note": "Its own record lists a doubt. The program warned of one of its states in HSE06-D3(BJ).", "r²SCAN+rVV10": -0.28, "HSE06-D3(BJ)": -0.41, "rev-vdW-DF2": -0.22, "RPBE": -0.87}], "agreement": {"margin": 0.03, "all methods but RPBE": {"on_each_member's_sign": {"agree": 2, "disagree": 0}, "on_each_pair's_order": {"agree": 1, "disagree": 0}}, "all methods": {"on_each_member's_sign": {"agree": 2, "disagree": 0}, "on_each_pair's_order": {"agree": 1, "disagree": 0}}, "HSE06-D3(BJ) against r²SCAN+rVV10": {"on_each_member's_sign": {"agree": 2, "disagree": 0}, "on_each_pair's_order": {"agree": 1, "disagree": 0}, "mean_difference": -0.145, "mean_absolute_difference_as_percent_of_the_mean_size": 43.3, "mean_absolute_difference_in_changes_between_members_as_percent_of_their_mean_size": 4.5}, "rev-vdW-DF2 against r²SCAN+rVV10": {"on_each_member's_sign": {"agree": 2, "disagree": 0}, "on_each_pair's_order": {"agree": 1, "disagree": 0}, "mean_difference": 0.06, "mean_absolute_difference_as_percent_of_the_mean_size": 17.9, "mean_absolute_difference_in_changes_between_members_as_percent_of_their_mean_size": 0.0}, "RPBE against r²SCAN+rVV10": {"on_each_member's_sign": {"agree": 2, "disagree": 0}, "on_each_pair's_order": {"agree": 1, "disagree": 0}, "mean_difference": -0.46, "mean_absolute_difference_as_percent_of_the_mean_size": 137.3, "mean_absolute_difference_in_changes_between_members_as_percent_of_their_mean_size": 38.8}}}]}